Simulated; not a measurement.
{"formula": "In0.489Al0.511Sb", "space_group": "F-43m", "property": "random alloy", "of": {"alloy": "In1-xAlxSb", "x": 0.511}, "method": {"name": "r²SCAN+rVV10 on a special quasirandom cell of 90 atoms, at 0 K and without the entropy of mixing; the gap is HSE06's without spin–orbit coupling, self-consistent on one k-point, plus what a dense mesh adds in the end members, and with degenerate band edges averaged", "program": "The DFT code, and icet 4.0 for the arrangement", "known_error": "In our tests on 14 alloys of tetrahedral semiconductors, the gap (with spin–orbit coupling, where that was calculated) was on average 0.2 eV narrower than the measured one (mostly at low temperature); outside the nitrides the bowing was on average 0.1 eV off, and usually too small; and six alloys' interaction parameters lay on average 0.03 eV from those fitted to phase diagrams, usually above."}, "notes": ["A point with no name holds a band edge of an end member, and in the alloy may lie on a valley's slope.", "The distances are means over each shared site's 4 nearest atoms.", "The formation energy is relative to fcc In, fcc Al and rhombohedral Sb.", "Our list of phases has no other structure of this formula, so none was compared.", "Coordinates of k are in the reciprocal axes of the conventional cell."], "structure": {"cell": {"a": 6.329}, "sites": [[{"In": 0.489, "Al": 0.511}, "4a", 0, 0, 0], ["Sb", "4c", 0.25, 0.25, 0.25]], "relaxed_in": "r²SCAN+rVV10", "starting_structure": "one between the relaxed InSb and AlSb, both begun in the structure of InSb, which is a measured one from the Crystallography Open Database"}, "values": {"band_gap_eV": 1.31, "band_gap_with_spin_orbit_eV": 1.1, "gap_type": "direct", "valence_top_at": "Γ", "conduction_bottom_at": "Γ", "gaps_to_the_conduction_edge_at_other_points_eV": {"L": 1.47, "near k = (0.39, 0.39, 0.39)": 1.53}, "bowing_at_this_x_eV": 0.2, "end_members_gaps_in_this_structure_eV": {"InSb": 0.37, "AlSb": 1.76}, "mixing_energy_meV_per_atom": 6.4, "interaction_parameter_eV_per_shared_site": 0.051, "formation_energy_eV_per_atom": -0.213, "density_g_per_cm3": 5.02, "volume_Å3_per_atom": 31.69, "volume_above_vegards_law_percent": -0.3, "mean_nearest_neighbour_distances_Å": {"In–Sb": 2.81, "Al–Sb": 2.68}}, "ground_state": {"method": "r²SCAN+rVV10", "program": "dft", "energy_above_hull_meV_per_atom": 8}, "notes_on_the_results": {"notes": ["The gap with spin–orbit coupling is HSE06's, less the 0.21 eV that the coupling takes from r²SCAN+rVV10's gap in this cell.", "The bowing is of the gap at Γ, which is 0.37 eV in InSb and 2.32 in AlSb.", "The structure is the supercell's average, in InSb's symmetry, and the atoms lie up to 0.20 Å from its sites. A learned potential took the relaxation's first steps, and DFT finished it."]}, "run_times": {"this_property": ["r²SCAN+rVV10 single point, 9 runs (2 atoms): from 2 s (6×6×6 k-mesh, light settings) to 24 s (360 k-points) on 4 vCPUs, summing to 64 s.", "r²SCAN+rVV10 relaxation, 2 runs (2 atoms, 4 steps): 4 s (6×6×6 k-mesh) and 19 s (11×11×11 k-mesh) on 4 vCPUs.", "r²SCAN+rVV10 relaxation (90 atoms, 2×2×2 k-mesh, 4 steps): 35 min on 16 vCPUs (Intel Xeon).", "r²SCAN+rVV10 single point with band energies, 7 runs (2 atoms): from 3 s (7×7×7 k-mesh, bands at 2 k-points) to 5 s (45 k-points, bands at 5 k-points) on 4 vCPUs, summing to 28 s.", "r²SCAN+rVV10 single point with band energies (90 atoms, 1 k-point, bands at 13 k-points): 17 min on 16 vCPUs (Intel Xeon).", "r²SCAN+rVV10+SOC single point with band energies, 3 runs (2 atoms): from 20 s (6×6×6 k-mesh, bands at 7 k-points) to 31 s (45 k-points, bands at 5 k-points) on 4 vCPUs (Intel Xeon), summing to 72 s.", "r²SCAN+rVV10+SOC single point with band energies (90 atoms, 1 k-point, bands at 1 k-point): 15 min on 32 vCPUs (AMD EPYC).", "The learned potential PET-MAD, first guess at the structure, which DFT may not use (2 atoms): 14 s on 4 vCPUs (Intel Xeon).", "The learned potential PET-MAD, relaxations of the shaken end members, with the choice of their supercell (90 atoms): 38 s on 4 vCPUs (Intel Xeon).", "HSE06 single point with band energies, 4 runs (2 atoms, bands at 5 k-points): from 14 s (6×6×6 k-mesh) to 27 s (45 k-points) on 16 vCPUs, summing to 85 s.", "icet and the learned potential PET-MAD, search for a special quasirandom structure, and its relaxation to start DFT from (90 atoms): 32 s on 4 vCPUs (Intel Xeon).", "HSE06 single point with unfolded bands (90 atoms, 1 k-point, bands at 4 k-points): 22 min on 32 vCPUs (AMD EPYC).", "Together these used 34 vCPU-hours.", "Of these, the runs added for a random alloy's supercell used 34 vCPU-hours.", "Its runs, timed or not, include those on its pure end members."]}}